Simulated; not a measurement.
{"formula": "IrSbTe", "space_group": "P2_13", "property": "phonon spectrum", "method": {"name": "harmonic phonons by finite displacements in r²SCAN", "program": "The DFT code for the forces and phonopy 4.13 for the interpolation, with our own scripts for the force constants and sums", "known_error": "In our tests of r²SCAN on insulators without moments, the highest optical frequency at Γ, without any longitudinal shift, was typically 1.3% from the measured one (91 crystals) and the entropy at 298 K 1.2% (62), with nine in ten within about 6 and 4%, but one soft polar mode was 30% too low."}, "notes": ["The force constants are from frozen waves at 4 distinct wavevectors, on a superlattice that is at least 12 Å across.", "The LO–TO splitting is from Born charges and ε∞ found by perturbation theory with r²SCAN.", "The optical frequencies at Γ are without the shift of the longitudinal modes.", "The sums over the modes are given whether or not the crystal survives to each temperature, and leave out anharmonicity and thermal expansion.", "An instability between the calculated wavevectors could be missed, as could a weak one to a uniform strain.", "The Debye temperature is that of a Debye spectrum with the same mean frequency, and can lie far from the usual one, which rests on the sound waves.", "The dispersion's lines are in the reciprocal axes of the conventional cell, and run from Γ up to the wave that doubles the primitive cell. A point with * is interpolated, which is least sure for the lowest branches, and can make a real mode imaginary. At ζ = 0 the longitudinal modes have their shift for that direction.", "The values leave out spin–orbit coupling."], "caution": "The crystal's structure or ground state is in some doubt; see the notes after the results.", "values": {"has_imaginary_modes": false, "highest_frequency_cm-1": 219, "optical_frequencies_at_gamma_cm-1": [95, 95, 95, 96, 110, 110, 143, 143, 143, 147, 148, 148, 148, 154, 154, 161, 161, 161, 182, 182, 182, 183, 191, 191, 191, 194, 194, 199, 199, 199, 207, 207, 207], "highest_longitudinal_frequency_at_gamma_cm-1": 219, "frequencies_at_zone_boundary_cm-1": {"X": [64, 64, 66, 66, 111, 111, 115, 115, 119, 119, 124, 124, 133, 133, 134, 134, 163, 163, 172, 172, 175, 175, 182, 182, 191, 191, 194, 194, 197, 197, 198, 198, 207, 207, 209, 209], "M": [88, 88, 90, 90, 100, 100, 101, 101, 118, 118, 118, 118, 134, 134, 135, 135, 164, 164, 164, 164, 181, 181, 183, 183, 192, 192, 192, 192, 199, 199, 202, 202, 207, 207, 211, 211], "R": [101, 101, 101, 101, 101, 101, 101, 101, 104, 104, 104, 104, 149, 149, 149, 149, 153, 153, 153, 153, 184, 184, 184, 184, 195, 195, 195, 195, 195, 195, 195, 195, 213, 213, 213, 213]}, "dispersion_cm-1": {"(ζ, 0, 0)": {"ζ = 0": [0, 0, 0, 95, 95, 96, 96, 110, 110, 143, 143, 146, 147, 148, 148, 149, 154, 154, 161, 161, 161, 182, 182, 183, 183, 191, 191, 191, 194, 194, 199, 199, 207, 207, 207, 219], "ζ = 1/4*": [34, 34, 62, 87, 90, 101, 106, 109, 114, 133, 135, 137, 138, 140, 141, 144, 161, 162, 165, 166, 168, 179, 182, 183, 188, 191, 192, 192, 195, 197, 198, 200, 204, 207, 208, 215], "ζ = 1/2": [64, 64, 66, 66, 111, 111, 115, 115, 119, 119, 124, 124, 133, 133, 134, 134, 163, 163, 172, 172, 175, 175, 182, 182, 191, 191, 194, 194, 197, 197, 198, 198, 207, 207, 209, 209]}, "(ζ, ζ, 0)": {"ζ = 0": [0, 0, 0, 95, 95, 96, 96, 110, 110, 143, 143, 146, 147, 148, 148, 149, 154, 154, 161, 161, 161, 182, 182, 183, 183, 191, 191, 191, 194, 194, 199, 199, 207, 207, 207, 219], "ζ = 1/4*": [49, 55, 80, 91, 94, 98, 105, 107, 117, 124, 129, 130, 133, 136, 141, 143, 161, 164, 167, 170, 173, 178, 182, 184, 188, 190, 192, 194, 197, 197, 199, 201, 205, 207, 209, 214], "ζ = 1/2": [88, 88, 90, 90, 100, 100, 101, 101, 118, 118, 118, 118, 134, 134, 135, 135, 164, 164, 164, 164, 181, 181, 183, 183, 192, 192, 192, 192, 199, 199, 202, 202, 207, 207, 211, 211]}, "(ζ, ζ, ζ)": {"ζ = 0": [0, 0, 0, 95, 95, 96, 96, 110, 110, 143, 143, 146, 147, 148, 148, 149, 154, 154, 161, 161, 161, 182, 182, 183, 183, 191, 191, 191, 194, 194, 199, 199, 207, 207, 207, 219], "ζ = 1/4*": [63, 63, 90, 94, 99, 100, 106, 108, 110, 120, 121, 122, 131, 138, 139, 145, 159, 161, 168, 168, 176, 178, 183, 185, 190, 191, 192, 194, 196, 198, 199, 203, 206, 207, 209, 213], "ζ = 1/2": [101, 101, 101, 101, 101, 101, 101, 101, 104, 104, 104, 104, 149, 149, 149, 149, 153, 153, 153, 153, 184, 184, 184, 184, 195, 195, 195, 195, 195, 195, 195, 195, 213, 213, 213, 213]}}, "density_of_states": {"bin_width_cm-1": 20, "percent_of_modes": [0, 0, 1, 4, 8, 15, 14, 5, 14, 26, 14]}, "mean_frequency_cm-1": 153, "mean_frequency_by_element_cm-1": {"Ir": 140, "Sb": 163, "Te": 157}, "debye_temperature_of_the_mean_frequency_K": 294, "widest_gap_cm-1": 0, "zero_point_energy_meV_per_atom": 28.5, "vibrational_free_energy_meV_per_atom": {"50 K": 28, "100 K": 25, "200 K": 5, "298 K": -25, "600 K": -162, "1000 K": -404}, "vibrational_entropy_J_per_K_mol_atoms": {"50 K": 2.9, "100 K": 11.2, "200 K": 25.1, "298 K": 34.4, "600 K": 51.3, "1000 K": 64.0}, "isochoric_heat_capacity_J_per_K_mol_atoms": {"50 K": 7.1, "100 K": 16.8, "200 K": 22.4, "298 K": 23.8, "600 K": 24.6, "1000 K": 24.8}, "isochoric_specific_heat_at_298_K_J_per_g_K": 0.161, "mean_on_site_force_constant_N_per_m": {"Ir": 244, "Sb": 205, "Te": 198}, "rms_displacement_along_one_axis_at_298_K_Å": {"Ir": 0.055, "Sb": 0.06, "Te": 0.06}, "rms_displacement_along_one_axis_at_0_K_Å": {"Ir": 0.027, "Sb": 0.031, "Te": 0.031}}, "structure": {"cell": {"a": 6.448}, "sites": [["Ir", "4a", 0.0021, 0.0021, 0.0021], ["Sb", "4a", 0.6268, 0.6268, 0.6268], ["Te", "4a", 0.3749, 0.3749, 0.3749]], "relaxed_in": "r²SCAN", "starting_structure": "a calculated one from the Materials Project"}, "ground_state": {"method": "r²SCAN", "program": "dft", "energy_above_hull_meV_per_atom": 0, "magnetic_order": "none"}, "notes_on_the_results": {"notes": ["The zone's boundary is listed only where a wave doubles the cell. The softest mode there has 42% of its kinetic energy on Ir, 29% on Sb and 29% on Te, and moves the atoms mostly across the wavevector.", "The spectrum has no gap wider than 6 cm⁻¹.", "The remaining notes are on the crystal's structure and ground state.", "Without spin–orbit coupling, a narrow gap in r²SCAN of a compound of Sb, Te, Hg or Tl can be too wide as well as too narrow."]}, "run_times": {"this_property": ["r²SCAN single point (12 atoms, 128 k-points): 17 s on 4 vCPUs (AMD EPYC).", "r²SCAN single point, 27 runs: from 17 s (12 atoms, 128 k-points) to 71 s (24 atoms, 64 k-points) on 16 vCPUs (AMD EPYC), summing to 17 min.", "r²SCAN DFPT permittivity and Born charges with their ground state (12 atoms, 5×5×5 k-mesh, further k-points of its own for the field's response): 26 s on 16 vCPUs (AMD EPYC).", "phonopy, phonon spectrum and thermal properties from given force constants (12 atoms): 2 s on 4 vCPUs (Intel Xeon).", "phonopy, phonon density of states from given force constants (12 atoms): 1 s on 4 vCPUs (Intel Xeon).", "phonopy, phonon dispersion from given force constants (12 atoms): 1 s on 4 vCPUs (Intel Xeon).", "Together these used 4.8 vCPU-hours."]}}